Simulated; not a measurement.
{"formula": "Ba3LaTc2O9", "space_group": "P6_3/mmc", "property": "band gap", "method": {"name": "HSE06, without phonons or spin–orbit coupling", "program": "dft", "known_error": "In our tests HSE06 left no gap in two magnets that are measured to have one of about 1 eV or more."}, "notes": ["The calculation keeps the crystal's symmetry, so it could miss a gap that needs orbitals or charges to order, or atoms to pair.", "Spin–orbit coupling, which is left out, can open a gap in a partly filled 4d or 5d shell.", "The remaining notes are on the crystal's structure and ground state.", "Without a U, r²SCAN can turn an insulating oxide or halide with moments into a metal.", "r²SCAN can give a metal moments that are too large, or that the real one lacks, and can choose the wrong order."], "caution": "The crystal's structure or ground state is in some doubt; see the notes after the results.", "values": {"band_gap_eV": 0.0}, "structure": {"cell": {"a": 5.987, "c": 15.012}, "sites": [["Ba", "2b", 0, 0, 0.25], ["Ba", "4f", "1/3", "2/3", 0.1116], ["La", "2a", 0, 0, 0], ["Tc", "4f", "1/3", "2/3", 0.6675], ["O", "6h", 0.5072, 0.0144, 0.25], ["O", "12k", 0.178, 0.356, 0.5975]], "relaxed_in": "r²SCAN", "starting_structure": "a guess, made by putting other elements into another crystal's structure, and relaxing or resizing it with learned potentials"}, "ground_state": {"method": "r²SCAN", "program": "dft", "energy_above_hull_meV_per_atom": 18, "band_gap_eV": 0.0, "magnetic_order": "antiferromagnetic"}, "notes_on_the_results": {"notes": ["The remaining notes are on the crystal's structure and ground state.", "The Tc ions lie on a symmetry axis and, by a rough count from the net moment, may have their d level partly filled. Uniform strains that split it led to no clearly lower state, but no run started from a Jahn–Teller distortion that alternates from ion to ion. So r²SCAN could have missed a gap that needs such a distortion, or an order of the orbitals or charges.", "The ground state's Fermi level lies about 0.2 eV below a gap of about 1.0 eV, with 2 holes between them for every 30 atoms."]}, "run_times": {"this_property": ["HSE06 single point with band energies, 2 runs (30 atoms, 50 k-points, bands at 5 k-points, spin-polarised): 9.8 to 10 min each on 32 vCPUs (Intel Xeon).", "PBEsol+U single point, 4 runs (30 atoms, 9 k-points, spin-polarised): 31 to 94 s each on 4 vCPUs (Intel Xeon), summing to 3.2 min.", "PBEsol+U search for the lowest filling of the orbitals (30 atoms, 9 k-points, spin-polarised, light settings): 11 min on 4 vCPUs (Intel Xeon).", "Together these used 12 vCPU-hours."]}}